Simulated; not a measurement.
{"formula": "SrCaMg2Ag4", "space_group": "R-3m", "property": "optical response and colour of a metal", "method": {"name": "r²SCAN", "program": "dft", "known_error": "In our tests on 21 metals, its reflectance near 633 nm missed the measured one by 4 percentage points in the median, but by 19 to 28 in copper, TiN and AuAl₂, and in an earlier test by 38 in VN."}, "notes": ["The spectrum is that of independent particles, without local fields or spin–orbit coupling. The free electrons' damping isn't calculated, but taken as 0.1 eV. The transitions between bands are smeared by 0.1 eV, and their lifetimes, which would smooth peaks and dips, are left out.", "A reflectance is a flat surface's at normal incidence, and the colour is that of its mirror reflection in daylight. They and ε are means over polarisations. The film is free-standing and has that mean ε, and the sunlight is AM1.5G. The sphere is far smaller than the wavelength, and a value for a range is a mean over photon energy.", "r²SCAN puts the filled d bands of Ag too high, so any transitions from them begin too low, in a true metal by some tenths of an eV.", "The lowest plasmon is taken as the first energy at which ε₁ rises through zero with an ε₂ under 2, or under 5 if that zero is sharp. The strongest peak of energy loss can lie far higher. Over 8 eV ε₁ often grazes zero, so the plasmon can be many eV wide, and another zero could have counted. Its energy hasn't been tested against measurement."], "values": {"unscreened_plasma_energy_of_free_electrons_eV": 6.0, "least_unscreened_plasma_energy_over_polarisations_eV": 4.45, "polarisation_of_plasmon_and_onset": "across c", "lowest_plasmon_eV": 8.29, "interband_onset_eV": null, "reflectance_percent": {"450 nm": 73, "550 nm": 75, "633 nm": 76, "650 nm": 76}, "permittivity_at_633_nm": {"ε1": -11, "ε2": 5.8}, "interband_ε2": {"0.5 eV": 51, "0.75 eV": 31, "1 eV": 19, "1.25 eV": 11, "1.5 eV": 7.4, "2 eV": 5.2, "3 eV": 2.9, "5 eV": 3.3}, "plasmonic_quality_−ε1/ε2_at_633_nm": 1.9, "colour_CIELAB": {"L*": 89, "a*": 0, "b*": 2, "C*": 2}, "sunlight_absorbed_by_an_opaque_piece_percent": 21, "daylight_through_a_10_nm_film_percent": 50, "width_of_hyperbolic_range_eV": 0.0, "absorption_of_a_small_sphere_in_water_um2_per_um3": {"400 to 700 nm": 37, "700 to 1350 nm": 4.5}, "mean_interband_ε2_from_800_to_2500_nm": 22}, "structure": {"cell": {"a": 4.746, "c": 30.392}, "sites": [["Sr", "3a", 0, 0, 0], ["Ca", "3b", 0, 0, 0.5], ["Mg", "6c", 0, 0, 0.2444], ["Ag", "6c", 0, 0, 0.1066], ["Ag", "6c", 0, 0, 0.4013]], "relaxed_in": "r²SCAN", "starting_structure": "a calculated one from the Alexandria database"}, "ground_state": {"method": "r²SCAN", "program": "dft", "energy_above_hull_meV_per_atom": 35, "magnetic_order": "none"}, "notes_on_the_results": {"notes": ["The free electrons' plasma energy is 6.00 eV (6.6 across c and 4.5 along c). The plasmon is given for light polarised across c, where the crystal conducts best. That polarisation's ε₁ first rises through zero at 4.28 eV, but with an ε₂ of 2.1 that is too damped to count as a plasmon. With such a loss a zero counts only if its width is under a fifth of its energy, and this one's width is 1.42 eV. The lowest zero that is sharp, or has little loss, is the plasmon at 8.29 eV.", "Up to 8 eV, the mean ε₂ of the transitions between bands has a local peak of 3.3 at 4.9 eV. For light polarised across c, the ε₂ of the transitions between bands is already over 1 at 0.3 eV, the lowest energy that is looked at, so no onset is given. A clear window, in which it stays under 1 just above the plasmon, is looked for only where the plasmon lies under 5 eV.", "At 633 nm, by axis, ε is −15 + 3.4i across c and −2.2 + 10i along c. Depending on the polarisation, it reflects 90% across c and 48% along c, a contrast of 42 points.", "Between 0.5 and 5 eV, a small sphere of it in water absorbs with its most prominent peak at 3.22 eV, where its cross-section for each volume is 204 μm² per μm³ and ε is −3.4 + 1.3i for the polarisation that absorbs most. The sphere's plasmon needs ε₁ near −3.5 and a small ε₂.", "From 4.90 eV to 5.54 eV, ε₁ is negative for one polarisation and positive for another, and that is the widest of several such stretches. But to count as hyperbolic it has to be larger in size than ε₂ in both, and no such range is 0.05 eV wide. Within that stretch it comes nearest at 5.24 eV, where ε is −0.40 + 3.1i across c and 0.31 + 3.2i along c."]}, "run_times": {"this_property": ["r²SCAN single point with independent-particle optics (8 atoms, 392 k-points, 126 bands, k·p interpolation between the k-points): 85 s on 4 vCPUs (AMD EPYC)."]}}